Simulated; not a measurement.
{"formula": "CoRhAl2", "space_group": "P4/mmm", "property": "magnetic ground state among collinear orders", "method": {"name": "r²SCAN", "program": "our DFT code", "known_error": "On metals of V to Ni other than oxides and halides in our tests, it told rightly whether a magnet has a net moment or is an antiferromagnet in 82 of 96, made strong magnets' net moments 14% too large on average, and gave moments to 13 of 22 that have no magnetic order. Its competing phases and elements may have used any of our builds. Put on one zero, their energies agreed within 0.13 meV per atom in nine of ten, but about one magnetic run in fifty ended in another state."}, "notes": ["The moments are spins alone, and a site's is that within a sphere whose radius is about 0.4 of its atom's shortest bond.", "r²SCAN puts the magnetic metals Cr, Fe and Co too low in energy beside many of their compounds, so one that has been made can seem unstable, most of all where that element is among its competing phases.", "Plain r²SCAN's moments in the antiferromagnetic metals that we tested were about right where the measured ones are large, but 1 to 2 μB too high where those are about 2 μB or less. Plain r²SCAN also gives moments, small or large, to many metals that have no magnetic order."], "caution": "Some of these results are doubtful; see the notes after them.", "values": {"magnetic_order": "antiferromagnetic", "kind_of_order_is_decided_in_this_method": false, "net_moment_μB_per_formula_unit": 0.0, "site_moments_μB": {"Co": [0.63, -0.63]}, "list_of_orders": [{"order": "the ground state's order (spins opposed in none of the Co–Co pairs at 2.92 Å and all at 5.77 Å)", "energy_meV_per_magnetic_atom": -1.6}, {"order": "spins opposed in none of the Co–Co pairs at 2.92 Å and half at 5.77 Å", "energy_meV_per_magnetic_atom": -1.0}, {"order": "parallel spins", "energy_meV_per_magnetic_atom": 0}, {"order": "spins opposed in half of the Co–Co pairs at 2.92 Å and none at 5.77 Å", "energy_meV_per_magnetic_atom": 15.1}, {"order": "spins opposed in all of the Co–Co pairs at 2.92 Å and none at 5.77 Å", "energy_meV_per_magnetic_atom": 47}]}, "structure": {"cell": {"a": 2.922, "c": 5.771}, "sites": [["Co", "1a", 0, 0, 0], ["Rh", "1b", 0, 0, 0.5], ["Al", "2h", 0.5, 0.5, 0.2359]], "relaxed_in": "r²SCAN", "starting_structure": "a calculated one from the Alexandria database"}, "ground_state": {"method": "r²SCAN", "program": "our DFT code", "energy_above_hull_meV_per_atom": 8}, "repeats": [{"of": "relaxation and ground state", "report": ["VASP relaxed CoRhAl₂ again in r²SCAN, from our DFT code's structure but with its own starting spins, with VASP's own PAW files and energies of the elements. Our DFT code's values are in brackets.", "It has space group P4/mmm, with a = 2.918 Å (2.922 Å), c = 5.772 Å (5.771 Å).", "Formation energy: −0.846 eV per atom (−0.844).", "Volume: 12.29 Å³ per atom (12.32).", "Gap: 0.00 eV (0.00).", "Net moment: 0.36 μB per formula unit (0.00).", "Largest site moment: 0.61 μB (0.63).", "Magnetism: undecided, since the lowest states are too close to rank with confidence. One has opposed spins and no net moment, and the results here are for another, which is ferromagnetic, with a net moment of 0.36 μB per formula unit (μ₀M = 0.087 T). The moments within atomic spheres, whose radii are about 0.4 of each atom's shortest bond and so grow with it, are Co 0.61, Rh −0.09 μB.", "This is the lowest state found from nine collinear starts. On the structure relaxed from parallel spins, rougher runs with fewer k-points give the states these energies in meV per Co, by the share of Co–Co pairs that are opposed: parallel, 0; none at 2.92 Å, none at 4.13 Å and all at 5.76 Å, +0.5; half at 2.92 Å, all at 4.13 Å and half at 5.76 Å, +19.1; half at 2.92 Å, all at 4.13 Å and none at 5.76 Å, +19.3; all at 2.92 Å, none at 4.13 Å and none at 5.76 Å, +61. With the full k-points, and relaxed only where that promised a gain, the best other state lies within 0.1 meV per Co of it. The list leaves out further states, from +21 up."], "run_times": {"this_calculation": ["VASP, r²SCAN single point, 13 runs (light settings): from 50 s (4 atoms, 100 k-points, spin-polarised) to 9.4 min (8 atoms, 400 k-points, spin-polarised) on 4 vCPUs, summing to 58 min.", "VASP, r²SCAN single point, 6 runs (spin-polarised): from 5.5 min (16 atoms, 180 k-points, light settings) to 2.6 h (16 atoms, 800 k-points) on 16 vCPUs, summing to 3.4 h.", "The learned potential PET-OMat, finite-difference Hessian to precondition DFT's relaxation, 9 runs: from 7 s to 14 s (both of those: 4 atoms) on 4 vCPUs (AMD EPYC), summing to 93 s.", "VASP, r²SCAN relaxation, 2 runs (4 atoms, 384 k-points, spin-polarised, 2 steps): 3.4 min each on 4 vCPUs (AMD EPYC).", "VASP, r²SCAN relaxation, 6 runs (spin-polarised): from 3.5 min (4 atoms, 2,250 k-points, 2 steps) to 24 min (16 atoms, 96 k-points, 5 steps) on 16 vCPUs, summing to 60 min.", "VASP, r²SCAN relaxation (16 atoms, 800 k-points, spin-polarised, 2 steps): 32 min on 32 vCPUs (AMD EPYC).", "VASP, r²SCAN single point with band energies, 2 runs (4 atoms, 3,200 k-points, bands at 214 k-points, spin-polarised): 3.6 to 4.8 min each on 16 vCPUs (AMD EPYC).", "Together these used 95 vCPU-hours."]}}], "notes_on_the_results": {"notes": ["By their coarse meshes of k-points, the list's energies can be several meV off.", "Learned potentials relaxed some other structures of this formula and put them higher, and DFT didn't calculate them, so one may still be lower.", "The magnetic order is undecided, since the lowest states are too close to rank with confidence. One of them has a net moment of 0.4 μB per formula unit, and the values are for another. Spins are parallel out to 4.13 Å, and opposed in all of the Co–Co pairs at 5.77 Å and in none at 5.84 Å. The spins form alternating (001) layers, 5.8 Å apart.", "This is the lowest state found from ten collinear starts. The list's distances and energies, per Co, are from rougher runs with fewer k-points, on the structure relaxed from parallel spins. With the full k-points, and relaxed only where that promised a gain, this state lies 0.7 meV per Co below parallel spins. Relaxing this order promised next to no gain, so its structure is the one to which the parallel start relaxed. The list leaves out further states, from +18.5 up."]}}